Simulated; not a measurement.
{"material": "NiGe on H-terminated diamond(111)", "family": "contacts to diamond", "design": {"semiconductor": "diamond", "face": "(111)", "contact": "NiGe", "termination": "H"}, "name": "NiGe on H-terminated diamond(111)", "semiconductor": "diamond", "semiconductor_face": "(111)", "contact": "NiGe", "contact_structure": "MnP type", "contact_space_group": "Pnma", "spin": "none, so any magnetic order is left out", "terminating_element": "H", "segregated_element": null, "method": "Periodic cells of alternating semiconductor and contact, each with two interfaces and its own orientation of the contact, which takes the strain. The learned potential PET-MAD chose each cell's endings and arrangement. Our DFT code then relaxed all but the semiconductor's middle in r²SCAN (PAW, 480 eV). A barrier joins r²SCAN's Fermi level to the bulk's HSE06 band edges through the electrostatic potential in that middle, with spin–orbit coupling in the valence edge. It and the interface energy are means of the cell's two interfaces. The interface energy is against the bulk semiconductor and the strained contact, whose strain energy is the learned potential's, at the chemical potentials given, which are in the middle of any range that is left free, and against the pure element for any added atoms. That with no reservoir has each cell at the potentials that favour it least, of those that the two crystals allow. A relaxation has settled once its forces are under 0.12 eV/Å and the next step promises under 0.03 eV, or once they are under 0.35 eV/Å and two steps have gained under 0.03 eV.", "check_against_measurements": {"summary": "This method failed its comparison with measurements on such contacts. Against published hole barriers of 38 contacts on bare or terminated diamond, it was 0.62 eV off (root mean square), and 0.31 eV too high on average. The difference between two contacts or terminations was 0.66 eV off, which ties with the 0.67 eV of predicting none. Compounds and interface energies are unchecked. That comparison came before terminated faces were made to keep their order, and a rerun of most of those cases was no better. The calculated gap is 5.30 eV, against a measured 5.47 (as quoted by Baumann and Nemanich, Journal of Applied Physics 83, 2072, 1998). So these values are this method's, and aren't known to be a real contact's.", "properties": {}}, "notes": ["with one cell, the barrier is that of the arrangement found, and another search could give a different one", "every interface is clean and at 0 K; the search lets the outer 3 to 4 Å of each crystal mix, which for a reactive metal can take up most or all of the contact, as that may be only 11 Å thick", "the search is short and can miss the lowest arrangement, and the barriers have no image lowering or band bending", "the k-mesh is shifted to leave out the zone's centre, so states at a band's very edge aren't sampled; a negative barrier means that the Fermi level lies in the band, and its size is rough", "VASP supplied the band edges' small steps from the k-mesh to the true extrema, and the spin–orbit shift", "each face has one terminating atom for each of its outer atoms, and the search favoured arrangements that keep that layer on it under the contact"], "caution": "Some of these results are doubtful; see the notes after them.", "electron_barrier_eV": 4.8, "hole_barrier_eV": 0.5, "hse06_band_gap_eV": 5.3, "interface_energy_J_per_m2": 0.53, "interface_energy_with_no_reservoir_J_per_m2": 0.75, "values_are": "means over the cells", "cells_without_a_result": 0, "barrier_standard_error_eV": 0.14, "barrier_standard_error_is": "from the 0.14 eV by which such a contact's cells usually scatter", "chemical_potentials_against_the_elements_eV": {"C": 0.0, "Ni": -0.26, "Ge": -0.26}, "cells": [{"contact_face": "(100)", "contact_strains_percent": [-0.6, -3.5], "area_angstrom2": 38.4, "formula": "C140H14Ge24Ni20", "electron_barrier_eV": 4.8, "hole_barrier_eV": 0.5, "interface_energy_J_per_m2": 0.53, "rough_electron_barriers_at_the_semiconductors_upper_and_lower_faces_from_the_field_in_its_middle_eV": [4.87, 4.72], "k_mesh": [6, 6, 1], "largest_force_eV_per_angstrom": 0.211, "relaxation_settled": true, "thickest_mixed_layer_angstrom": 0.0, "contact_atoms": 44, "contact_atoms_over_3.6_angstrom_from_the_semiconductors": 44, "structure_from_the_learned_potential": {"lattice_angstrom": [[-1.259, 6.541, 0.0], [-5.035, -4.361, 0.0], [-0.836, 3.276, 40.821]], "species": ["Ge", "Ge", "Ni", "Ni", "Ni", "Ni", "Ge", "Ge", "Ge", "Ge", "H", "H", "H", "H", "H", "H", "H", "C", "C", "C", "C", "C", "C", "C", "C", "C", "C", "C", "C", "C", "C", "C", "C", "C", "C", "C", "C", "C", "C", "C", "C", "C", "C", "C", "C", "C", "C", "C", "C", "C", "C", "C", "C", "C", "C", "C", "C", "C", "C", "C", "C", "C", "C", "C", "C", "C", "C", "C", "C", "C", "C", "C", "C", "C", "C", "C", "C", "C", "C", "C", "C", "C", "C", "C", "C", "C", "C", "C", "C", "C", "C", "C", "C", "C", "C", "C", "C", "C", "C", "C", "C", "C", "C", "C", "C", "C", "C", "C", "C", "C", "C", "C", "C", "C", "C", "C", "C", "C", "C", "C", "C", "C", "C", "C", "C", "C", "C", "C", "C", "C", "C", "C", "C", "C", "C", "C", "C", "C", "C", "C", "C", "C", "C", "C", "C", "C", "C", "C", "C", "C", "C", "C", "C", "C", "C", "C", "C", "H", "H", "H", "H", "H", "H", "H", "Ge", "Ge", "Ge", "Ge", "Ni", "Ni", "Ni", "Ni", "Ge", "Ge", "Ge", "Ge", "Ni", "Ni", "Ni", "Ni", "Ge", "Ge", "Ge", "Ge", "Ni", "Ni", "Ni", "Ni", "Ge", "Ge", "Ge", "Ge", "Ni", "Ni", "Ni", "Ni", "Ge", "Ge"], "cartesian_positions_angstrom": [[-2.189, -1.547, -16.99], [-4.756, -3.672, -16.96], [-4.538, 1.165, -16.058], [-4.329, -1.512, -16.036], [-1.918, 0.576, -16.033], [-1.986, 3.305, -16.021], [-1.637, 5.446, -14.86], [-4.156, 3.269, -14.859], [-0.843, 1.99, -14.397], [-3.506, -0.033, -14.321], [-2.523, 4.364, -11.608], [-0.002, 0.003, -11.607], [-3.781, 2.182, -11.606], [-2.52, 0.0, -11.596], [-5.039, -0.001, -11.605], [-3.781, -2.176, -11.61], [-1.251, 2.173, -11.598], [-2.52, 4.356, -10.507], [-2.52, 0.003, -10.497], [-3.78, 2.179, -10.505], [-6.293, 2.179, -10.506], [-5.041, 0.001, -10.505], [-3.78, -2.176, -10.51], [-1.262, 2.178, -10.498], [-3.782, 0.726, -10.016], [-2.518, -1.453, -10.02], [-2.522, 2.903, -10.017], [-1.258, 0.724, -10.014], [-5.036, 2.911, -10.02], [-1.264, 5.086, -10.018], [-5.04, -1.452, -10.019], [-5.039, 2.908, -8.474], [-3.777, 0.725, -8.474], [-2.518, -1.458, -8.475], [-1.257, 0.725, -8.473], [-1.261, 5.089, -8.473], [-2.524, 2.905, -8.476], [-5.04, -1.452, -8.475], [-1.262, -0.727, -7.959], [-1.267, 3.633, -7.962], [-3.779, 3.632, -7.958], [-2.518, 1.452, -7.964], [-5.034, 1.452, -7.961], [-5.038, -2.905, -7.958], [-3.779, -0.728, -7.964], [-1.253, -0.727, -6.42], [-1.262, 3.635, -6.42], [-3.781, 3.634, -6.418], [-2.519, 1.448, -6.421], [-5.035, -2.911, -6.417], [-5.039, 1.452, -6.418], [-3.774, -0.728, -6.421], [-2.512, -0.006, -5.903], [-3.779, -2.182, -5.907], [-2.521, 4.363, -5.908], [-3.779, 2.18, -5.905], [-5.036, -0.002, -5.906], [-1.259, 2.177, -5.906], [-6.294, 2.18, -5.904], [-5.032, -0.0, -4.365], [-6.291, 2.179, -4.368], [-1.253, 2.18, -4.365], [-3.774, 2.177, -4.363], [-2.522, 4.356, -4.368], [-2.513, -0.0, -4.364], [-3.773, -2.18, -4.372], [-5.03, -1.456, -3.854], [-1.262, 5.084, -3.857], [-3.772, 0.723, -3.852], [-5.035, 2.908, -3.856], [-1.255, 0.726, -3.855], [-2.515, 2.903, -3.854], [-2.518, -1.454, -3.853], [-5.036, -1.454, -2.313], [-1.259, 5.088, -2.313], [-3.777, 0.727, -2.313], [-5.036, 2.907, -2.313], [-1.259, 0.727, -2.313], [-2.518, 2.907, -2.313], [-2.518, -1.454, -2.313], [-3.777, -0.727, -1.799], [-5.036, 1.454, -1.799], [-2.518, 1.454, -1.799], [-3.777, 3.634, -1.799], [-5.036, -2.907, -1.799], [-1.259, 3.634, -1.799], [-1.259, -0.727, -1.799], [-3.777, -0.727, -0.257], [-5.036, 1.454, -0.257], [-2.518, 1.454, -0.257], [-3.777, 3.634, -0.257], [-5.036, -2.907, -0.257], [-1.259, 3.634, -0.257], [-1.259, -0.727, -0.257], [-2.518, 0.0, 0.257], [-3.777, 2.18, 0.257], [-1.259, 2.18, 0.257], [-2.518, 4.361, 0.257], [-3.777, -2.18, 0.257], [-5.036, 0.0, 0.257], [-1.259, 6.541, 0.257], [-2.518, 0.0, 1.799], [-3.777, 2.18, 1.799], [-1.259, 2.18, 1.799], [-2.518, 4.361, 1.799], [-3.777, -2.18, 1.799], [-5.036, 0.0, 1.799], [-1.259, 6.541, 1.799], [-1.259, 0.727, 2.313], [-2.518, 2.907, 2.313], [-5.036, -1.454, 2.313], [-1.259, 5.088, 2.313], [-2.518, -1.454, 2.313], [-3.777, 0.727, 2.313], [-5.036, 2.907, 2.313], [-1.26, 0.732, 3.854], [-2.516, 2.914, 3.855], [-5.033, -1.448, 3.855], [-1.259, 5.095, 3.856], [-2.518, -1.447, 3.855], [-3.774, 0.731, 3.855], [-5.034, 2.912, 3.856], [-3.775, -0.721, 4.372], [-1.256, 3.64, 4.366], [-2.517, 1.46, 4.368], [-5.037, -2.904, 4.366], [-3.776, 3.64, 4.364], [-1.26, -0.721, 4.37], [-5.034, 1.458, 4.368], [-3.776, -0.724, 5.913], [-1.259, 3.636, 5.908], [-2.52, 1.456, 5.909], [-3.777, 3.636, 5.906], [-1.259, -0.724, 5.912], [-5.036, -2.903, 5.907], [-5.038, 1.456, 5.91], [-1.26, 2.183, 6.424], [-3.778, 2.184, 6.426], [-2.517, 4.362, 6.423], [-3.777, -2.179, 6.424], [-0.002, 0.005, 6.424], [-5.035, 0.002, 6.425], [-2.517, 0.003, 6.424], [-2.516, 4.362, 7.968], [-3.778, -2.179, 7.969], [-3.782, 2.185, 7.971], [-1.259, 2.186, 7.97], [-0.004, -0.0, 7.969], [-2.52, 0.002, 7.969], [-5.033, 0.0, 7.971], [-2.517, -1.453, 8.45], [-5.042, 2.909, 8.458], [-5.035, -1.453, 8.458], [-1.257, 5.087, 8.459], [-2.521, 2.908, 8.456], [-1.262, 0.731, 8.456], [-3.778, 0.732, 8.459], [-2.517, -1.452, 9.55], [-5.047, 2.912, 9.558], [-5.033, -1.454, 9.558], [-2.52, 2.91, 9.556], [-1.254, 5.091, 9.559], [-1.26, 0.732, 9.556], [-3.772, 0.728, 9.56], [-5.011, -3.607, 12.234], [-2.613, -1.286, 12.316], [-5.604, -0.38, 12.775], [-3.082, 1.802, 12.775], [-2.737, 3.941, 13.942], [-4.169, -2.142, 13.952], [-1.545, 0.13, 13.954], [-5.222, 1.725, 13.966], [-3.746, 0.018, 14.873], [-1.274, 2.252, 14.906], [-1.828, 5.44, 15.625], [-4.352, 3.256, 15.625], [-2.062, 0.614, 16.604], [-4.573, -1.561, 16.604], [-2.245, 3.375, 16.702], [-4.746, 1.175, 16.68], [-2.469, -1.454, 17.686], [-4.981, -3.64, 17.677], [-5.598, -0.382, 18.331], [-3.083, 1.794, 18.33], [-1.606, 0.096, 19.343], [-4.127, -2.089, 19.344], [-2.691, 3.884, 19.393], [-5.206, 1.708, 19.392], [-3.736, 0.002, 20.406], [-1.215, 2.187, 20.406], [-1.83, 5.436, 21.052], [-4.352, 3.26, 21.06], [-2.054, 0.608, 22.034], [-4.587, -1.554, 22.055], [-2.235, 3.368, 22.131], [-4.759, 1.182, 22.131], [-2.469, -1.459, 23.113], [-4.984, -3.636, 23.112]]}, "structure_relaxed_in_r2scan": {"lattice_angstrom": [[-1.259, 6.541, 0.0], [-5.035, -4.361, 0.0], [-0.859, 3.286, 40.948]], "species": ["Ge", "Ge", "Ni", "Ni", "Ni", "Ni", "Ge", "Ge", "Ge", "Ge", "H", "H", "H", "H", "H", "H", "H", "C", "C", "C", "C", "C", "C", "C", "C", "C", "C", "C", "C", "C", "C", "C", "C", "C", "C", "C", "C", "C", "C", "C", "C", "C", "C", "C", "C", "C", "C", "C", "C", "C", "C", "C", "C", "C", "C", "C", "C", "C", "C", "C", "C", "C", "C", "C", "C", "C", "C", "C", "C", "C", "C", "C", "C", "C", "C", "C", "C", "C", "C", "C", "C", "C", "C", "C", "C", "C", "C", "C", "C", "C", "C", "C", "C", "C", "C", "C", "C", "C", "C", "C", "C", "C", "C", "C", "C", "C", "C", "C", "C", "C", "C", "C", "C", "C", "C", "C", "C", "C", "C", "C", "C", "C", "C", "C", "C", "C", "C", "C", "C", "C", "C", "C", "C", "C", "C", "C", "C", "C", "C", "C", "C", "C", "C", "C", "C", "C", "C", "C", "C", "C", "C", "C", "C", "C", "C", "C", "C", "H", "H", "H", "H", "H", "H", "H", "Ge", "Ge", "Ge", "Ge", "Ni", "Ni", "Ni", "Ni", "Ge", "Ge", "Ge", "Ge", "Ni", "Ni", "Ni", "Ni", "Ge", "Ge", "Ge", "Ge", "Ni", "Ni", "Ni", "Ni", "Ge", "Ge", "Ge", "Ge", "Ni", "Ni", "Ni", "Ni", "Ge", "Ge"], "cartesian_positions_angstrom": [[-2.183, -1.54, -17.044], [-4.751, -3.676, -17.003], [-4.536, 1.15, -16.153], [-4.326, -1.504, -16.099], [-1.93, 0.587, -16.112], [-1.983, 3.316, -16.122], [-1.618, 5.441, -14.841], [-4.138, 3.247, -14.873], [-0.903, 2.012, -14.458], [-3.528, -0.019, -14.378], [-2.521, 4.362, -11.617], [-0.004, -0.003, -11.615], [-3.787, 2.18, -11.617], [-2.518, 0.001, -11.608], [-5.043, -0.001, -11.614], [-3.779, -2.181, -11.61], [-1.267, 2.181, -11.613], [-2.522, 4.361, -10.514], [-2.521, 0.001, -10.506], [-3.782, 2.18, -10.515], [-6.297, 2.18, -10.513], [-5.041, -0.001, -10.512], [-3.78, -2.179, -10.508], [-1.265, 2.18, -10.511], [-3.783, 0.728, -10.025], [-2.52, -1.453, -10.024], [-2.524, 2.908, -10.027], [-1.261, 0.727, -10.023], [-5.04, 2.908, -10.025], [-1.264, 5.088, -10.026], [-5.042, -1.454, -10.025], [-5.039, 2.911, -8.474], [-3.782, 0.725, -8.476], [-2.525, -1.455, -8.474], [-1.264, 0.726, -8.473], [-1.262, 5.089, -8.476], [-2.519, 2.906, -8.477], [-5.04, -1.455, -8.476], [-1.265, -0.729, -7.965], [-1.262, 3.635, -7.965], [-3.778, 3.633, -7.962], [-2.525, 1.453, -7.965], [-5.039, 1.456, -7.966], [-5.042, -2.907, -7.963], [-3.784, -0.727, -7.964], [-1.263, -0.727, -6.422], [-1.256, 3.631, -6.423], [-3.775, 3.634, -6.42], [-2.52, 1.451, -6.424], [-5.039, -2.908, -6.42], [-5.035, 1.457, -6.424], [-3.779, -0.729, -6.421], [-2.523, 0.0, -5.908], [-3.779, -2.182, -5.912], [-2.515, 4.36, -5.91], [-3.776, 2.181, -5.909], [-5.038, 0.004, -5.912], [-1.264, 2.18, -5.91], [-6.297, 2.179, -5.909], [-5.034, 0.0, -4.37], [-6.295, 2.18, -4.365], [-1.255, 2.18, -4.367], [-3.774, 2.182, -4.367], [-2.516, 4.359, -4.368], [-2.519, -0.002, -4.366], [-3.775, -2.183, -4.37], [-5.032, -1.451, -3.854], [-1.258, 5.087, -3.855], [-3.777, 0.728, -3.855], [-5.035, 2.907, -3.854], [-1.261, 0.727, -3.854], [-2.515, 2.908, -3.854], [-2.518, -1.455, -3.855], [-5.036, -1.454, -2.313], [-1.259, 5.088, -2.313], [-3.777, 0.727, -2.313], [-5.036, 2.907, -2.313], [-1.259, 0.727, -2.313], [-2.518, 2.907, -2.313], [-2.518, -1.454, -2.313], [-3.777, -0.727, -1.799], [-5.036, 1.454, -1.799], [-2.518, 1.454, -1.799], [-3.777, 3.634, -1.799], [-5.036, -2.907, -1.799], [-1.259, 3.634, -1.799], [-1.259, -0.727, -1.799], [-3.777, -0.727, -0.257], [-5.036, 1.454, -0.257], [-2.518, 1.454, -0.257], [-3.777, 3.634, -0.257], [-5.036, -2.907, -0.257], [-1.259, 3.634, -0.257], [-1.259, -0.727, -0.257], [-2.518, 0.0, 0.257], [-3.777, 2.18, 0.257], [-1.259, 2.18, 0.257], [-2.518, 4.361, 0.257], [-3.777, -2.18, 0.257], [-5.036, 0.0, 0.257], [-1.259, 6.541, 0.257], [-2.518, 0.0, 1.799], [-3.777, 2.18, 1.799], [-1.259, 2.18, 1.799], [-2.518, 4.361, 1.799], [-3.777, -2.18, 1.799], [-5.036, 0.0, 1.799], [-1.259, 6.541, 1.799], [-1.259, 0.727, 2.313], [-2.518, 2.907, 2.313], [-5.036, -1.454, 2.313], [-1.259, 5.088, 2.313], [-2.518, -1.454, 2.313], [-3.777, 0.727, 2.313], [-5.036, 2.907, 2.313], [-1.259, 0.728, 3.854], [-2.515, 2.907, 3.853], [-5.032, -1.456, 3.854], [-1.257, 5.086, 3.854], [-2.513, -1.454, 3.854], [-3.776, 0.726, 3.854], [-5.032, 2.906, 3.853], [-3.775, -0.727, 4.366], [-1.256, 3.633, 4.367], [-2.519, 1.455, 4.368], [-5.034, -2.908, 4.366], [-3.775, 3.634, 4.368], [-1.256, -0.725, 4.366], [-5.035, 1.453, 4.37], [-3.773, -0.727, 5.909], [-1.255, 3.635, 5.91], [-2.514, 1.455, 5.91], [-3.773, 3.635, 5.91], [-1.256, -0.726, 5.908], [-5.031, -2.905, 5.908], [-5.033, 1.451, 5.912], [-1.256, 2.181, 6.421], [-3.775, 2.181, 6.418], [-2.516, 4.362, 6.421], [-3.772, -2.18, 6.422], [0.002, 0.002, 6.42], [-5.032, -0.001, 6.424], [-2.515, 0.002, 6.422], [-2.514, 4.361, 7.971], [-3.77, -2.181, 7.97], [-3.772, 2.179, 7.969], [-1.257, 2.179, 7.97], [0.004, -0.0, 7.969], [-2.514, 0.0, 7.971], [-5.033, 0.001, 7.974], [-2.512, -1.452, 8.454], [-5.03, 2.906, 8.455], [-5.032, -1.455, 8.457], [-1.257, 5.09, 8.462], [-2.514, 2.908, 8.46], [-1.255, 0.726, 8.454], [-3.772, 0.726, 8.46], [-2.515, -1.45, 9.556], [-5.028, 2.906, 9.556], [-5.03, -1.455, 9.56], [-2.516, 2.906, 9.563], [-1.26, 5.087, 9.565], [-1.257, 0.722, 9.555], [-3.773, 0.726, 9.562], [-4.974, -3.636, 12.248], [-2.545, -1.306, 12.329], [-5.608, -0.364, 12.733], [-3.094, 1.802, 12.704], [-2.726, 3.927, 13.985], [-4.157, -2.153, 13.959], [-1.525, 0.113, 13.982], [-5.211, 1.732, 14.013], [-3.738, 0.018, 14.866], [-1.266, 2.242, 14.904], [-1.824, 5.428, 15.66], [-4.352, 3.26, 15.657], [-2.072, 0.618, 16.655], [-4.578, -1.547, 16.651], [-2.226, 3.353, 16.742], [-4.732, 1.168, 16.723], [-2.46, -1.46, 17.708], [-4.971, -3.638, 17.694], [-5.603, -0.37, 18.366], [-3.091, 1.804, 18.366], [-1.605, 0.096, 19.372], [-4.125, -2.091, 19.379], [-2.705, 3.892, 19.433], [-5.22, 1.718, 19.426], [-3.743, -0.002, 20.441], [-1.218, 2.185, 20.44], [-1.85, 5.448, 21.097], [-4.374, 3.266, 21.112], [-2.083, 0.634, 22.065], [-4.613, -1.54, 22.085], [-2.238, 3.372, 22.152], [-4.768, 1.175, 22.155], [-2.485, -1.441, 23.151], [-4.993, -3.633, 23.15]]}}], "notes_on_the_results": {"notes": ["at hole barriers under 0.59 eV the Fermi level is inside r²SCAN's own valence band, whose holes may hold the barrier up", "the search could add or remove atoms at the chemical potentials given, as if from a reservoir, and the interface energy includes what that gained; had the two crystals been their only source, with pure elements left over, the same cells would give 0.75 J/m², or less if those elements reacted in turn"]}, "run_times": ["structure search with the learned potential PET-MAD (198 atoms): 1,878 s on 16 vCPUs (AMD EPYC).", "r²SCAN relaxation in our DFT code (198 atoms): 255 s on 16 vCPUs (AMD EPYC).", "r²SCAN single point in our DFT code (198 atoms): 1,093 s on 16 vCPUs (AMD EPYC)."]}